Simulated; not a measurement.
{"formula": "Sr2ZnSnO5", "space_group": "Cmc2_1", "property": "electric field gradients and quadrupole couplings", "method": {"name": "r²SCAN", "program": "dft", "known_error": "In our tests on 74 crystals, 83 quadrupole couplings of various elements lay typically 10% from the measured ones, and within 25% four times in five, though small ones can be far off."}, "notes": ["The gradients are for atoms at rest. Vzz is the tensor's principal value of largest size. A coupling is the size of eQVzz/h, for the isotope's tabulated quadrupole moment Q (Stone, IAEA, INDC(NDS)-0833, 2021). A site's number counts its element's sites in the structure's order.", "Spin–orbit coupling is left out, which can move the gradients at and beside Sn. In our tests it moved some heavy elements' by next to nothing, and Bi's in Bi₂Se₃ by over half.", "The remaining notes are on the crystal's structure and ground state.", "The gap of an oxide of Zn, Cd, In or tetravalent Sn in r²SCAN is often half the real one."], "caution": "Some of these results are doubtful; see the notes after them.", "values": {"sites": {"Sr1": {"Vzz_1e21_V_per_m2": -12.0, "asymmetry": 0.37, "isotope": "87Sr", "quadrupole_coupling_size_MHz": 88.4, "highest_NQR_line_MHz": 14.6}, "Sr2": {"Vzz_1e21_V_per_m2": -4.78, "asymmetry": 0.66, "isotope": "87Sr", "quadrupole_coupling_size_MHz": 35.3, "highest_NQR_line_MHz": 5.67}, "Zn": {"Vzz_1e21_V_per_m2": 12.5, "asymmetry": 0.4, "Vzz_axis": "at 88° to its shortest bond (to O)", "isotope": "67Zn", "quadrupole_coupling_size_MHz": 36.7, "highest_NQR_line_MHz": 10.7}, "Sn": {"Vzz_1e21_V_per_m2": 10.3, "asymmetry": 0.84}, "O1": {"Vzz_1e21_V_per_m2": -4.59, "asymmetry": 0.71, "isotope": "17O", "quadrupole_coupling_size_MHz": 2.84, "highest_NQR_line_MHz": 0.788}, "O2": {"Vzz_1e21_V_per_m2": 7.65, "asymmetry": 0.88, "isotope": "17O", "quadrupole_coupling_size_MHz": 4.74, "highest_NQR_line_MHz": 1.28}, "O3": {"Vzz_1e21_V_per_m2": 6.63, "asymmetry": 0.6, "isotope": "17O", "quadrupole_coupling_size_MHz": 4.1, "highest_NQR_line_MHz": 1.16}, "O4": {"Vzz_1e21_V_per_m2": 8.47, "asymmetry": 0.28, "isotope": "17O", "quadrupole_coupling_size_MHz": 5.24, "highest_NQR_line_MHz": 1.55}, "O5": {"Vzz_1e21_V_per_m2": 6.14, "asymmetry": 0.05, "isotope": "17O", "quadrupole_coupling_size_MHz": 3.8, "highest_NQR_line_MHz": 1.14}}}, "structure": {"cell": {"a": 3.305, "b": 14.142, "c": 10.568}, "sites": [["Sr", "4a", 0, 0.1007, 0], ["Sr", "4a", 0, 0.1309, 0.3769], ["Zn", "4a", 0, 0.4608, 0.2296], ["Sn", "4a", 0, 0.2143, 0.6637], ["O", "4a", 0, 0.067, 0.6385], ["O", "4a", 0, 0.28, 0.033], ["O", "4a", 0, 0.3055, 0.2901], ["O", "4a", 0, 0.357, 0.6814], ["O", "4a", 0, 0.4971, 0.8982]], "relaxed_in": "r²SCAN", "starting_structure": "a calculated one from the Alexandria database"}, "ground_state": {"method": "r²SCAN", "program": "dft", "energy_above_hull_meV_per_atom": 67, "magnetic_order": "none"}, "notes_on_the_results": {"notes": ["Where the asymmetry is near 1, Vzz's sign and axis say little."]}, "run_times": {"this_property": ["r²SCAN single point with electric field gradients (18 atoms, 180 k-points): 42 s on 4 vCPUs (AMD EPYC)."]}}